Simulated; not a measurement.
{"formula": "YAg5Se4", "space_group": "Immm", "property": "electronic permittivity and Born charges", "method": {"name": "HSE06 perturbation theory, with the ions held, on the structure from r²SCAN", "program": "dft", "known_error": "In our tests of HSE06 on 19 crystals without moments, the electronic permittivity was typically 2% from the measured one, and at worst 35% too low."}, "notes": ["The remaining notes are on the crystal's structure and ground state.", "r²SCAN puts Cu's and Ag's filled d levels too high, so such a compound's gap is typically 0.6 to 1.1 eV too narrow, and can close."], "caution": "Some of these results are doubtful; see the notes after them.", "values": {"electronic_permittivity": null, "refractive_index": null, "principal_refractive_indices": null, "birefringence": null, "reflectance_below_the_gap": null, "electronic_polarisability_Å3_per_formula_unit": null, "electronic_permittivity_tensor": null, "born_charges_e": null}, "structure": {"cell": {"a": 4.197, "b": 7.76, "c": 14.552}, "sites": [["Ag", "2a", 0, 0, 0], ["Ag", "8l", 0, 0.2373, 0.3173], ["Y", "2d", 0.5, 0, 0.5], ["Se", "4h", 0, 0.2609, 0.5], ["Se", "4j", 0.5, 0, 0.3004]], "relaxed_in": "r²SCAN", "starting_structure": "a calculated one from the Alexandria database"}, "ground_state": {"method": "r²SCAN", "program": "dft", "energy_above_hull_meV_per_atom": 66, "magnetic_order": "none"}, "notes_on_the_results": {"notes": ["The numbers that follow are only as calculated, and are too unsure to count as results. The response to a field didn't converge with the k-points of our usual mesh, and no finer one was run.", "Electronic permittivity ε∞, with the ions held: 8.62 along a, 8.08 along b and 7.39 along c, with a mean of 8.03. Well below the gap and above the vibrations, the mean gives a refractive index of 2.834, and the birefringence is 0.218.", "Born charges in e, as means over directions: Ag1 +1.36 (principal values +0.26, +1.90 and +1.94), Ag2 +1.34 (principal values +1.05, +1.36 and +1.59), Y +3.97 (principal values +2.89, +4.40 and +4.62), Se1 −2.55 (principal values −3.10, −2.52 and −2.03), Se2 −2.78.", "Where the gap without exact exchange is narrow or closed, as it is here, HSE06's electronic permittivity can be far off.", "The structure's stability wasn't tested in HSE06. In r²SCAN a vibration at Γ is imaginary, at 24i cm⁻¹."]}, "run_times": {"this_property": ["HSE06 single point (10 atoms, 40 k-points): 32 s on 16 vCPUs (Intel Xeon).", "HSE06 DFPT permittivity and Born charges with their ground state (10 atoms, 40 k-points): 2.9 h on 32 vCPUs (Intel Xeon).", "Together these used 94 vCPU-hours."]}}